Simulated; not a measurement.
{"film": "amorphous Nb₂O₅", "gas": "N₂", "method": "Plane-wave PAW DFT in VASP 6.6.1, at Γ, in fixed periodic cells with one neutral molecule or atom of the gas. The learned potential PET-MAD-S 1.6, with D3, proposed the sites and paths, and chose the optimiser's steps. Any structure here was then relaxed on r²SCAN+rVV10's own forces, with a cutoff of 400 eV and VASP's standard PAW datasets for most non-metals. Those settings also gave the vibrations, and leave multiple bonds such as N₂'s about 1% too long. Energies are single points at those structures, with more accurate datasets and a cutoff of 600 eV, in r²SCAN+rVV10, rev-vdW-DF2, PBE0-D3(BJ) and r²SCAN. The last lacks long-range dispersion, and any of them may prefer another site or path than the first's. Spin is assumed to be absent. Energies have no zero-point or thermal term, unless they say so.", "cells": "The film is modelled by 6 periodic cells, with no surface, which were chosen from 8 for a low energy and a wide gap. First the learned potential PET-MAD-S 1.6 quenched them from the melt at a median of about 60 K/ps, with springs to keep hot anions from pairing. r²SCAN, in an earlier build of our DFT code, then aged each by keeping whichever of over 100 local disturbances lowered it, and r²SCAN+rVV10 relaxed it to zero stress. This case tried 5 of them, with their atoms relaxed again in VASP.", "check_against_measurements": "This case has no verdict of its own. r²SCAN+rVV10's medians, with zero-point energy, were compared with measurements by marks that were set beforehand. For He, Ne, H₂, O₂, Ar and N₂ in plain, melt-quenched amorphous SiO₂ they're 0.07 eV from silica glass's heats of solution on average, and five bind too strongly. That passes the mark of 0.1 eV, but is 64% of their mean size, so it shows little more than that they're small. SiO₂ of ordinary density that was built by bond switching does the same.", "known_errors": "These are in r²SCAN+rVV10, with percentages of the values' mean size. A case's cells scatter by 0.12 eV (33%) on average, as a standard deviation, so a median of five is itself rough. In cells of 22 films, nearly all of light elements, eight k-points, relaxing at the final settings, or single points in a second code (our DFT code) each moved the value by at most 0.006 eV (under 2%) on average, as did eight copies of the cell with one molecule, in the learned potential. A harder search from another seed found a site more than 0.05 eV lower in 1 of 30 cells, by 0.38 eV (57% of that one).", "film_alone": {"atoms_in_a_cell": {"Nb": 30, "O": 75}, "density_g_per_cm3": 4.39, "median_gap_at_Γ_eV": {"r²SCAN+rVV10": 3.18, "rev-vdW-DF2": 2.82, "PBE0-D3(BJ)": 4.95, "r²SCAN": 3.19}}, "definitions": "A cell's energy of solution is that of moving one molecule or atom from the vacuum to the lowest site found in that cell, and is negative where it binds. The gas has to stay whole, with no new covalent bond, though it may bind to a metal's ion, and H₂O, NH₃, HF and H₂ to any cation. The potential relaxed it from dozens of starts in each cell, and r²SCAN+rVV10 from the lowest few of those. A real film also has rare sites that cells so small lack, which could hold the first of a gas more tightly. The gas's vibrations are harmonic, with the film held. One whose force constant is negative or under 0.05 eV/Å² is listed as soft, and is raised to that wherever it's used. The film's strain energy is that of its atoms as they stand, with the gas taken away, minus the relaxed film's. Two of the film's atoms count as bonded up to 0.33 Å beyond their covalent radii's sum, but not a metal to a metal, Si or Ge, nor two cations that only share an edge. A bond is listed as broken or made only if their distance also changes by more than 0.5 Å.", "cells_with_a_value": 5, "free_gas_in_r²SCAN+rVV10": {"bonds_Å": [1.111], "wavenumbers_per_cm": [2500]}, "median_energy_of_solution_eV": {"r²SCAN+rVV10": -0.04, "rev-vdW-DF2": 0.1, "PBE0-D3(BJ)": 0.02, "r²SCAN": 0.27}, "methods_with_dispersion_agree": {"on_the_sign": false, "spread_eV": 0.14}, "r²SCAN+rVV10's_median_with_the_gas's_zero-point_energy_eV": 0.02, "by_cell": {"cell 1": {"energy_above_the_free_gas_eV": {"r²SCAN+rVV10": 0.05, "rev-vdW-DF2": 0.2, "PBE0-D3(BJ)": 0.12, "r²SCAN": 0.4}, "r²SCAN+rVV10": {"zero-point_energy_above_the_free_gas's_eV": 0.05, "gas's_wavenumbers_per_cm": [120, 140, 170, 210, 230, 2480], "gas's_bonds_Å": [1.112], "nearest_contacts_Å": "N···O 2.66, N···O 2.67, N···O 2.69, N···O 2.74, N···O 2.86, N···O 2.87", "gas's_Bader_charge": -0.03, "from_its_centre_to_the_untouched_film's_nearest_atom_Å": 2.73, "film's_largest_move_Å": "O 0.14", "film's_strain_energy_eV": 0.09, "film's_bonds_changed": "none", "gas's_atoms_from_its_centre_Å": "N 0.21 0.12 0.50; N -0.21 -0.12 -0.50", "film's_atoms_within_4_Å_of_that_centre": "O 1.06 -2.65 -0.09; O -2.02 1.58 -1.45; O 2.23 1.89 0.43; O -1.49 1.00 2.36; O 2.87 -0.47 -0.65; O -2.90 -0.44 0.59; O -0.02 -1.73 2.51; O 0.93 1.65 -2.46; O -0.18 3.14 -0.14; Nb 1.50 2.85 -1.03; Nb -1.05 1.20 -3.03; O -1.64 -2.95 0.73; Nb 2.32 -2.17 -1.39; O -0.98 -0.64 -3.32; O 1.30 -1.69 -2.82; Nb 0.00 -3.31 1.37; O -2.38 -2.38 -1.66; Nb -0.69 -0.49 3.68; O 0.86 0.65 3.68; Nb -3.24 0.51 2.15"}}, "cell 2": {"energy_above_the_free_gas_eV": {"r²SCAN+rVV10": 0.05, "rev-vdW-DF2": 0.19, "PBE0-D3(BJ)": 0.13, "r²SCAN": 0.4}, "r²SCAN+rVV10": {"zero-point_energy_above_the_free_gas's_eV": 0.05, "gas's_wavenumbers_per_cm": [80, 150, 150, 210, 250, 2480], "gas's_bonds_Å": [1.113], "nearest_contacts_Å": "N···O 2.66, N···O 2.70, N···O 2.75, N···O 2.85, N···O 2.85, N···O 2.86", "gas's_Bader_charge": -0.05, "from_its_centre_to_the_untouched_film's_nearest_atom_Å": 1.13, "film's_largest_move_Å": "O 2.61", "film's_strain_energy_eV": 0.11, "film's_bonds_changed": {"broken": {"Nb–O": 3}, "made": {"Nb–O": 5}}, "gas's_atoms_from_its_centre_Å": "N -0.23 -0.06 -0.50; N 0.23 0.06 0.50", "film's_atoms_within_4_Å_of_that_centre": "O -1.69 -0.69 2.19; O -2.07 2.04 0.37; O -2.11 -2.06 -0.49; O 0.05 2.54 -1.66; O 0.97 0.36 -2.89; O 0.25 -2.67 -1.53; O 2.51 -1.23 -1.32; O 2.61 1.71 -0.23; O 2.86 -0.29 1.58; O 1.02 -2.32 2.11; Nb -0.03 -1.23 3.14; Nb 3.36 0.01 -0.23; Nb 1.23 -1.44 -2.80; O 1.38 2.41 1.95; Nb -2.50 1.23 1.97; O -1.11 1.83 3.08; O 0.94 0.23 3.63; Nb -1.17 3.54 -0.65; Nb -3.18 -1.94 0.99; O -3.75 -0.05 1.01; Nb -1.68 -2.73 -2.29"}}, "cell 3": {"energy_above_the_free_gas_eV": {"r²SCAN+rVV10": -0.04, "rev-vdW-DF2": 0.1, "PBE0-D3(BJ)": 0.02, "r²SCAN": 0.27}, "r²SCAN+rVV10": {"zero-point_energy_above_the_free_gas's_eV": 0.06, "gas's_wavenumbers_per_cm": [90, 150, 210, 220, 230, 2490], "gas's_bonds_Å": [1.112], "nearest_contacts_Å": "N···O 2.61, N···O 2.62, N···O 2.75, N···Nb 2.75, N···O 2.83, N···O 2.93", "gas's_Bader_charge": -0.04, "from_its_centre_to_the_untouched_film's_nearest_atom_Å": 2.4, "film's_largest_move_Å": "O 0.31", "film's_strain_energy_eV": 0.14, "film's_bonds_changed": "none", "gas's_atoms_from_its_centre_Å": "N 0.07 -0.48 0.27; N -0.07 0.48 -0.27", "film's_atoms_within_4_Å_of_that_centre": "O 2.31 0.34 1.35; O -2.52 1.29 0.12; O -1.67 -2.12 -1.27; O -0.58 0.03 -2.92; O 1.28 -1.75 -2.10; Nb 1.87 -1.33 2.16; O -2.75 -1.39 1.09; O 0.39 -0.81 3.16; O -0.81 2.86 1.49; O 2.49 -2.24 0.49; Nb -1.74 3.09 -0.29; Nb -0.59 -2.11 -2.82; O -1.47 2.56 -2.07; O -2.15 0.82 2.84; O 1.72 3.27 0.05; Nb -3.49 0.43 1.43; Nb 3.03 2.09 0.96; Nb -3.43 -1.91 -0.57"}}, "cell 4": {"energy_above_the_free_gas_eV": {"r²SCAN+rVV10": -0.24, "rev-vdW-DF2": -0.16, "PBE0-D3(BJ)": -0.2, "r²SCAN": 0.05}, "r²SCAN+rVV10": {"zero-point_energy_above_the_free_gas's_eV": 0.04, "gas's_wavenumbers_per_cm": [60, 110, 130, 140, 170, 2490], "gas's_bonds_Å": [1.113], "nearest_contacts_Å": "N···O 2.78, N···O 2.91, N···O 2.93, N···O 2.98, N···O 2.98, N···O 3.03", "gas's_Bader_charge": -0.02, "from_its_centre_to_the_untouched_film's_nearest_atom_Å": 2.77, "film's_largest_move_Å": "O 0.06", "film's_strain_energy_eV": 0.02, "film's_bonds_changed": "none", "gas's_atoms_from_its_centre_Å": "N 0.54 0.10 0.08; N -0.54 -0.10 -0.08", "film's_atoms_within_4_Å_of_that_centre": "O 0.63 -2.07 1.81; O 1.05 -1.27 -2.63; O -0.72 0.75 -2.93; O -2.03 1.54 1.81; O 0.41 2.61 1.68; O 2.29 1.23 -1.98; O -2.08 -1.44 2.16; Nb -3.19 0.11 1.68; O 0.53 3.48 -1.11; O -3.68 0.37 -0.09; O -0.88 -3.15 -1.73; Nb 1.31 0.50 -3.43; O -0.49 0.71 3.75; O 3.02 -2.31 0.98; Nb -0.84 -2.70 2.82"}}, "cell 5": {"energy_above_the_free_gas_eV": {"r²SCAN+rVV10": -0.42, "rev-vdW-DF2": -0.33, "PBE0-D3(BJ)": -0.36, "r²SCAN": -0.15}, "r²SCAN+rVV10": {"zero-point_energy_above_the_free_gas's_eV": 0.05, "gas's_wavenumbers_per_cm": [80, 100, 140, 190, 230, 2510], "gas's_bonds_Å": [1.11], "nearest_contacts_Å": "N···Nb 2.60, N···O 2.68, N···O 2.89, N···O 2.91, N···O 2.91, N···O 2.98", "gas's_Bader_charge": 0.0, "from_its_centre_to_the_untouched_film's_nearest_atom_Å": 2.77, "film's_largest_move_Å": "O 0.14", "film's_strain_energy_eV": 0.08, "film's_bonds_changed": "none", "gas's_atoms_from_its_centre_Å": "N 0.29 -0.40 0.24; N -0.29 0.40 -0.24", "film's_atoms_within_4_Å_of_that_centre": "O 1.92 1.80 1.17; O -0.67 -1.45 2.51; O 0.75 0.26 -2.96; O -2.52 -1.80 -0.06; Nb 0.87 -2.40 1.80; O -0.31 -3.24 0.56; O -1.74 -1.02 -2.72; O 2.57 -2.10 1.13; Nb -3.25 -0.90 -1.51; O -3.28 -0.20 2.10; O -0.50 2.92 -2.69"}}}, "notes_on_the_results": {"doubts": ["At cell 2's lowest site, the film has settled 0.66 eV below its first form, even with the gas taken out, so that energy counts from the settled film."]}, "run_times": ["r²SCAN+rVV10 relaxation and vibrations of the free gas, in VASP (2 atoms): 443 s on 16 vCPUs (Intel Xeon).", "single points in r²SCAN+rVV10, then rev-vdW-DF2, then r²SCAN, then PBE0-D3(BJ), in VASP, 17 runs (2 to 107 atoms): 156 to 6,343 s each on 16 vCPUs (AMD EPYC, Intel Xeon).", "r²SCAN+rVV10 relaxation of the film alone, in VASP, 11 runs (105 atoms): 845 to 11,671 s each on 16 vCPUs (AMD EPYC, Intel Xeon).", "the search for sites and paths with the learned potential PET-MAD-S 1.6, 5 runs (107 atoms): 2,023 to 9,198 s each on 16 vCPUs (AMD EPYC, Intel Xeon).", "r²SCAN+rVV10 relaxation of the gas at a site, in VASP, 16 runs (107 atoms): 330 to 1,191 s each on 16 vCPUs (AMD EPYC, Intel Xeon).", "r²SCAN+rVV10 search for the saddle at a top, in VASP, 34 runs (107 atoms): 857 to 7,437 s each on 16 vCPUs (AMD EPYC, Intel Xeon).", "r²SCAN+rVV10 relaxations from both sides of the highest top, in VASP, 5 runs (107 atoms): 3,069 to 4,573 s each on 16 vCPUs (AMD EPYC, Intel Xeon).", "single points in r²SCAN+rVV10, in VASP, 10 runs (105 atoms): 535 to 1,383 s each on 16 vCPUs (AMD EPYC, Intel Xeon).", "r²SCAN+rVV10 vibrations of the gas in the held film, in VASP, 10 runs (107 atoms): 1,024 to 2,004 s each on 16 vCPUs (AMD EPYC, Intel Xeon).", "a relaxation of the film alone, in VASP, with no result: 3,350 s on 16 vCPUs (AMD EPYC)."]}